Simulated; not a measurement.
{"formula": "Na2PbPaCl8", "space_group": "P2/m", "property": "relaxed structure and formation energy", "method": {"name": "r²SCAN+rVV10", "program": "dft", "known_error": "On compounds of Pa to Cm in our tests, with or without rVV10, it missed over 50 measured formation enthalpies by 0.07 to 0.08 eV per atom and 147 volumes by 2.2% on average. Its competing phases and elements may have used any of our builds. Put on one zero, their energies agreed within 0.13 meV per atom in nine of ten, but about one magnetic run in fifty ended in another state."}, "notes": ["A learned potential took the relaxation's first steps, and DFT finished it. No distortion of lower symmetry was looked for, except any that an order of spins or orbitals brings, so the crystal may be unstable against one.", "The values with spin–orbit coupling rest on a further run, with no atom moved and the spins started along c. All the others leave it out. With Pa to Cm we haven't tested the coupling's effect on the formation energy against measurement, and it can differ much between functionals and between programs.", "The hull is built from a list of measured and predicted phases of these elements, in the same method. Most of those were relaxed by a learned potential and then loosely by DFT, which in a few left the potential's cell as it was.", "In our tests the cohesive energies of Th to Cm missed by up to 1 eV per atom.", "Without spin–orbit coupling, which lowers free atoms of Tl, Pb, Bi and Po, the cohesive energy is too high.", "A label such as Cl1 counts that element's sites, in the structure's order.", "The formation energy is relative to bcc Na, fcc Pb, tetragonal Pa and Cl₂ molecules.", "Our list of phases has no other structure of this formula, so none was compared.", "Few compounds of Pa have been made, so a missing competing phase is likelier than usual.", "A partly filled 5f shell has several states in r²SCAN, and a calculation can end in one that is up to 0.1 eV per atom above the lowest, with another gap and another ranking of the magnetic orders.", "The moments on protactinium are the spins alone, without the orbital moment, which opposes the spin and is usually as large or larger. The real moments on protactinium, and their order, may be quite different, or they may vanish.", "Protactinium has no stable isotope, so this crystal is radioactive.", "With spin–orbit coupling a gap in r²SCAN+rVV10 is usually too narrow, so it needn't be nearer the real one than the gap without.", "r²SCAN+rVV10 can choose the wrong magnetic order, or give one to a crystal that really has none."], "caution": "Some of these results are doubtful; see the notes after them.", "structure": {"cell": {"a": 6.245, "b": 8.547, "c": 6.487, "beta": 91.71}, "sites": [["Na", "2i", 0, 0.2394, 0], ["Pb", "1g", 0.5, 0, 0.5], ["Pa", "1h", 0.5, 0.5, 0.5], ["Cl", "2m", 0.2341, 0, 0.1522], ["Cl", "2n", 0.2437, 0.5, 0.1683], ["Cl", "4o", 0.2625, 0.2731, 0.6566]], "relaxed_in": "r²SCAN+rVV10", "before_relaxation": {"source": "a calculated one from the Alexandria database", "space_group": "P2/m", "cell": {"a": 6.55, "b": 8.667, "c": 6.702, "beta": 93.01}, "sites": [["Na", "2i", 0, 0.238, 0], ["Pb", "1g", 0.5, 0, 0.5], ["Pa", "1h", 0.5, 0.5, 0.5], ["Cl", "2m", 0.2109, 0, 0.1788], ["Cl", "2n", 0.2254, 0.5, 0.1951], ["Cl", "4o", 0.2929, 0.2756, 0.6726]]}}, "values": {"formation_energy_eV_per_atom": -1.988, "energy_above_hull_meV_per_atom": 52, "cohesive_energy_eV_per_atom": 3.88, "band_gap_eV": 1.3, "gap_is_direct": false, "least_direct_gap_eV": 1.31, "density_g_per_cm3": 3.68, "volume_Å3_per_atom": 28.84, "magnetic_order": "ferromagnetic", "kind_of_order_is_decided_in_this_method": false, "net_moment_μB_per_formula_unit": 1.0, "formation_energy_with_spin_orbit_eV_per_atom": -1.96, "band_gap_with_spin_orbit_eV": 1.06, "dimensions_of_bonding": 3, "is_polar": false, "nearest_neighbours_Å": {"Pa–Cl": 2.64, "Na–Cl": 2.69, "Pb–Cl": 2.76}, "neighbours": {"Na": "6 Cl (2 at 2.69, 2 at 2.82 and 2 at 2.89 Å) [NaCl₆ octahedron, angles 79 to 100°]", "Pb": "6 Cl (2 at 2.76 and 4 at 2.96 Å) [PbCl₆ octahedron, angles 76 to 104°]", "Pa": "6 Cl (2 at 2.64 and 4 at 2.66 Å) [PaCl₆ octahedron, angles 86 to 94°]", "Cl1": "2 Na at 2.69 Å and 1 Pb at 2.76 Å", "Cl2": "1 Pa at 2.64 Å and 2 Na at 2.89 Å", "Cl3": "1 Pa at 2.66 Å, 1 Na at 2.82 Å and 1 Pb at 2.96 Å"}, "lowest_mixture_of_other_formulas": [{"formula": "Na2PaCl6", "space_group": "P4_2/mnm", "share_of_atoms": 0.75, "formation_energy_eV_per_atom": -2.232, "structure_is_from": "OQMD"}, {"formula": "PbCl2", "space_group": "Pnma", "share_of_atoms": 0.25, "formation_energy_eV_per_atom": -1.464, "structure_is_from": "the Materials Project"}], "energy_above_that_mixture_meV_per_atom": 52}, "notes_on_the_results": {"notes": ["Another state ties with parallel spins, which are shown by convention.", "The lowest orders that were compared lie within 1 meV per magnetic atom of each other, so in this method the crystal would order only below about 10 K, if at all, unless other pairs of spins couple more strongly.", "Through its 6 Cl, Na shares edges with 2 Na, and corners with 4 Pb and 4 Pa. Through its 6 Cl, Pb shares edges with 2 Pa, and corners with 8 Na. Through its 6 Cl, Pa shares edges with 2 Pb, and corners with 8 Na.", "The magnetic order is undecided, since the lowest states are too close to rank with confidence.", "The band gap is indirect, from the zone-boundary point k = (0, 0.5, 0) to the zone-boundary point k = (0.5, 0.5, −0.5). Both edges of the gap belong to the majority spin. The least direct gap within one spin lies at the zone-boundary point k = (0, 0.5, 0.5). r²SCAN puts the filled 5f levels of protactinium too high and the empty ones too low, so the real gap may be much wider than r²SCAN's, as it was by 1.5 to 2 eV in our tests of three dioxides. Here k is in the reciprocal axes of the conventional cell."]}, "run_times": {"relaxation_and_ground_state": ["The learned potential PET-MAD, first guess at the structure, which DFT may not use (12 atoms): 8 s on 4 vCPUs (AMD EPYC).", "r²SCAN+rVV10 single point, 6 runs (12 atoms): from 10 s (36 k-points, light settings) to 19 s (36 k-points, spin-polarised, light settings) on 4 vCPUs (Intel Xeon), summing to 97 s.", "r²SCAN+rVV10 single point, 9 runs (spin-polarised): from 6 s (24 atoms, 16 k-points, light settings) to 22 s (24 atoms, 54 k-points) on 16 vCPUs, summing to 90 s.", "r²SCAN+rVV10 relaxation (12 atoms, 36 k-points, spin-polarised, 6 steps): 13 s on 16 vCPUs (Intel Xeon).", "r²SCAN+rVV10 single point with band energies, 3 runs (12 atoms, spin-polarised): from 7 s (24 k-points, bands at 18 k-points) to 28 s (108 k-points, bands at 90 k-points) on 16 vCPUs (Intel Xeon), summing to 51 s.", "r²SCAN+rVV10+SOC single point with band energies, 2 runs (12 atoms, 24 k-points): 15 s (bands at 18 k-points) and 29 s (with a search for the band edges over many further k-points) on 16 vCPUs (Intel Xeon).", "Together these used 60 vCPU-minutes."]}}